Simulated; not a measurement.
{"formula": "Ti6VTe2", "space_group": "P-62m", "property": "magnetic ground state among collinear orders", "method": {"name": "r²SCAN", "program": "dft", "known_error": "On metals of V to Ni other than oxides and halides in our tests, it told rightly whether a magnet has a net moment or is an antiferromagnet in 82 of 96, made strong magnets' net moments 14% too large on average, and gave moments to 13 of 22 that have no magnetic order. Its competing phases and elements may have used any of our builds. Put on one zero, their energies agreed within 0.13 meV per atom in nine of ten, but about one magnetic run in fifty ended in another state."}, "notes": ["The moments are spins alone, and a site's is that within a sphere whose radius is about 0.4 of its atom's shortest bond.", "A label such as Ti1 counts that element's sites, in the structure's order.", "The values with spin–orbit coupling rest on a further run, with no atom moved and the spins started along c. All the others leave it out.", "The polarisation is averaged over about 0.1 eV.", "Moments that are too large can reverse the polarisation's sign, as they do in iron.", "In our tests r²SCAN made most magnetic metals' net moments too large, a few by over half. A weak moment can be several times too large, and even a large one may not be real."], "caution": "Some of these results are doubtful; see the notes after them.", "values": {"magnetic_order": "ferromagnetic", "kind_of_order_is_decided_in_this_method": false, "net_moment_μB_per_formula_unit": 2.95, "magnetisation_T": 0.21, "site_moments_μB": {"Ti1": 0.07, "Ti2": 0.41, "V": 0.87}, "spin_polarisation_at_fermi_level_percent": 45, "with_spin_orbit": {"sizes_of_spin_moments_μB": {"Ti": {"from": 0.09, "to": 0.41}, "V": 0.83}, "net_spin_moment_μB_per_formula_unit": 3.03}, "without_it_on_the_same_k_points": {"sizes_of_spin_moments_μB": {"Ti": {"from": 0.09, "to": 0.41}, "V": 0.83}, "net_spin_moment_μB_per_formula_unit": 3.03}, "list_of_orders": [{"order": "parallel spins", "energy_meV_per_magnetic_atom": 0}, {"order": "spins opposed in all of the Ti2–Ti2 pairs at 3.53 Å and 2/3 at 4.85 Å (no moment on V)", "energy_meV_per_magnetic_atom": 20}, {"order": "spins opposed in none of the Ti2–V pairs at 2.51 Å, none of the Ti2–Ti2 pairs at 3.53 Å, none of the V–V pairs at 3.53 Å, 2/3 of the Ti2–Ti2 pairs at 4.85 Å and 2/3 of the V–V pairs at 7.27 Å (0.3 μB on Ti)", "energy_meV_per_magnetic_atom": 25}]}, "structure": {"cell": {"a": 7.273, "c": 3.535}, "sites": [["Ti", "3f", 0.3953, 0, 0], ["Ti", "3g", 0.7548, 0, 0.5], ["V", "1a", 0, 0, 0], ["Te", "2d", "1/3", "2/3", 0.5]], "relaxed_in": "r²SCAN", "starting_structure": "a calculated one from the Alexandria database"}, "ground_state": {"method": "r²SCAN", "program": "dft", "energy_above_hull_meV_per_atom": 67}, "notes_on_the_results": {"notes": ["By their coarse meshes of k-points, the list's energies can be several meV off.", "The magnetic order is undecided, since the lowest states are too close to rank with confidence. One of them has opposed spins and no net moment, and the values are for another.", "This is the lowest state found from 12 collinear starts. The list's distances and energies, per V, are from rougher runs with fewer k-points, on the structure relaxed from parallel spins. With the two compared states relaxed and with the full k-points, the best other state lies 2.9 meV per V higher. Most of the moment lies outside the spheres of the atoms that count as magnetic, so these energies aren't couplings between those atoms' spins. The list leaves out further states, from +30 up."]}}